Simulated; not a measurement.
{"formula": "ErRh2Si2", "space_group": "I4/mmm", "property": "surface energy and work function", "of": {"face": "(1 0 3)", "termination": "Rh, with Si at 0.29 Å beneath it as cut"}, "method": {"name": "r²SCAN on a slab", "program": "our DFT code", "known_error": "In our r²SCAN tests, work functions were 0.2 eV too low on average and up to 0.7 (37 faces of 16 crystals), and five elements' mean surface energies within 21% of measurement; compounds' are untested."}, "notes": ["The surface stress is rough: in our test on one face of a metal, it went from 0.8 to 1.9 N/m with the mesh and the thickness.", "The slab is bare and stoichiometric. A learned potential (PET-OMat) chose its cut and starting positions, from which r²SCAN relaxed it. A reconstruction may have been missed, and no other thickness was tried.", "The remaining notes are on the crystal's structure and ground state.", "Er is calculated as trivalent, with its 4f electrons held in the core, so their moment and levels are left out. Its PAW file is pslibrary's, regenerated with an added f projector that was set by agreement with VASP."], "structure": {"cell": {"a": 4.022, "c": 9.894}, "sites": [["Er", "2a", 0, 0, 0], ["Rh", "4d", 0, 0.5, 0.25], ["Si", "4e", 0, 0, 0.3785]], "relaxed_in": "r²SCAN", "starting_structure": "a calculated one from the Materials Project", "slab": {"atoms": 30, "thickness_A": 15.3, "surface_cell": {"a": 4.02, "b": 8.06, "gamma": 104.5}}}, "values": {"surface_energy_J_per_m2": 1.77, "work_function_eV": 4.3, "tensile_surface_stress_averaged_over_directions_N_per_m": 0.2, "outer_atoms_move_out_from_slab_middle_A": {"Rh": -0.21}}, "ground_state": {"method": "r²SCAN", "program": "our DFT code", "energy_above_hull_meV_per_atom": 0, "magnetic_order_without_4f_moments": "none"}, "notes_on_the_results": {"notes": ["The cut breaks 19.1 Er–Rh (3.19 Å), 12.7 Er–Si (3.09 Å), 6.4 Rh–Rh (2.84 Å), 6.4 Rh–Si (2.38 Å) and 3.2 Si–Si (2.40 Å) bonds per nm², for the two new faces together."]}, "run_times": {"this_property": ["The learned potential PET-OMat, first guess at the structure, which DFT may not use (5 atoms): 9 s on 4 vCPUs (AMD EPYC).", "The learned potential PET-OMat, screening and relaxations of candidate slabs, 3 runs (at most 112 atoms): from 36 s (1 face) to 2.3 min (13 faces) on 16 vCPUs (AMD EPYC), summing to 3.5 min.", "Our DFT code, r²SCAN relaxation in a fixed cell (15 atoms, 81 k-points, cell with vacuum, 5 steps): 29 s on 4 vCPUs (Intel Xeon 6975P-C).", "Our DFT code, r²SCAN relaxation in a fixed cell (30 atoms, 45 k-points, cell with vacuum, 5 steps): 31 s on 16 vCPUs (AMD EPYC).", "Our DFT code, r²SCAN single point, 3 runs: from 17 s (5 atoms, 14×14×14 k-mesh) to 57 s (5 atoms, 2,548 k-points) on 4 vCPUs (Intel Xeon 6975P-C), summing to 1.9 min.", "Our DFT code, r²SCAN single point, 2 runs: 4 s (10 atoms, 1,372 k-points) and 4 s (30 atoms, 98 k-points, cell with vacuum) on one H100 GPU.", "Our DFT code, r²SCAN relaxation in a fixed cell, 3 runs (cell with vacuum): from 30 s (20 atoms, 81 k-points, 5 steps) to 50 s (30 atoms, 45 k-points, 6 steps) on 16 vCPUs (AMD EPYC), summing to 2.0 min.", "Our DFT code, r²SCAN single point, 4 runs: from 23 s (10 atoms, 1,512 k-points) to 68 s (40 atoms, 84 k-points, cell with vacuum) on 16 vCPUs (AMD EPYC), summing to 3.2 min.", "Our DFT code, r²SCAN single point (5 atoms, 3,528 k-points): 40 s on 4 vCPUs (AMD EPYC).", "Together these used 2.7 vCPU-hours and 8 s of an H100.", "These runs were for 5 cuts of its faces together."]}}